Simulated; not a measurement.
{"formula": "IOF3", "space_group": "P2_12_12_1", "property": "Seebeck coefficient against doping and temperature", "of": {"carriers": "electrons"}, "method": {"name": "Boltzmann equation at a constant relaxation time, on HSE06's bands with spin–orbit coupling, as our own script fitted them to its levels and r²SCAN's", "program": "The DFT code and BoltzTraP2 26.3.1", "known_error": "In our only tests with gaps over 1 eV in r²SCAN, on three oxides and TiCoSb, whose gaps reach 2.2 eV, it fell short of all 14 measured coefficients, typically by a third. Our checks add no k-points between the lines that a note describes, so a value can occasionally be off by several times what they show, above all where many bands cross near an edge, as in a supercell."}, "notes": ["Each mass is that of one parabolic band with as many electrons and the same conductivity or Seebeck coefficient.", "The values without an axis are for grains of all orientations side by side.", "While one sign of carrier conducts, the coefficient depends on how the relaxation time changes with energy, and not on its length. The second set of values has scattering in proportion to the density of states, which in doped crystals missed measurements by more, nearly always falling short, and sometimes had the wrong sign.", "The highest power factor is sought among the dopings of 10¹⁷ to 10²¹ per cm³ that give the coefficient the carriers' own sign, and leave the Fermi level within 0.5 eV of the gap.", "Doping only moves the Fermi level in the static crystal's bands, which is crude at 10²¹ per cm³. Phonon drag and polarons are left out, and whether the crystal can be so doped or so heated isn't calculated.", "The remaining notes are on the crystal's structure and ground state.", "The gap of a halide in r²SCAN+rVV10 is typically 25 to 35% too narrow, by our tests.", "With spin–orbit coupling a gap in r²SCAN+rVV10 is usually too narrow, so it needn't be nearer the real one than the gap without."], "caution": "The crystal's structure or ground state is in some doubt; see the notes after the results.", "structure": {"cell": {"a": 4.954, "b": 5.37, "c": 11.132}, "sites": [["I", "4a", 0.1563, 0.0667, 0.0903], ["O", "4a", 0.1854, 0.6578, 0.5315], ["F", "4a", 0.0335, 0.2813, 0.2197], ["F", "4a", 0.038, 0.0081, 0.6839], ["F", "4a", 0.1787, 0.1222, 0.4611]], "relaxed_in": "r²SCAN+rVV10", "starting_structure": "a calculated one from the Materials Project"}, "values": {"net_doping_per_cm3": [1e+18, 1e+19, 1e+20, 1e+21], "seebeck_coefficient_microvolt_per_K": {"300 K": [-471, -276, -109, null], "600 K": [-564, -367, -181, null], "900 K": [-622, -424, -233, -87]}, "seebeck_coefficient_with_scattering_by_density_of_states_microvolt_per_K": {"300 K": [-423, -230, -70, null], "600 K": [-507, -311, -127, 9], "900 K": [-557, -360, -168, -9]}, "seebeck_coefficient_by_axis_microvolt_per_K": {"a": {"300 K": [-473, -278, -110, -20], "600 K": [-566, -369, -183, -63], "900 K": [-626, -429, -238, -105]}, "b": {"300 K": [-469, -274, -106, -19], "600 K": [-558, -361, -175, -43], "900 K": [-612, -414, -222, -69]}, "c": {"300 K": [-472, -277, -110, null], "600 K": [-566, -369, -184, null], "900 K": [-625, -427, -236, null]}}, "conductivity_over_relaxation_time_1e18_per_ohm_m_s": {"300 K": [0.033, 0.33, 3.1, 20], "600 K": [0.03, 0.29, 2.8, 18], "900 K": [0.026, 0.26, 2.4, 16]}, "conductivity_over_relaxation_time_by_axis_1e18_per_ohm_m_s": {"a": {"300 K": [0.027, 0.27, 2.6, 15], "600 K": [0.025, 0.25, 2.4, 15], "900 K": [0.022, 0.22, 2.1, 15]}, "b": {"300 K": [0.026, 0.26, 2.4, 13], "600 K": [0.023, 0.23, 2.2, 12], "900 K": [0.019, 0.19, 1.8, 11]}, "c": {"300 K": [0.045, 0.44, 4.2, 30], "600 K": [0.041, 0.41, 3.9, null], "900 K": [0.036, 0.36, 3.4, null]}}, "fermi_level_above_the_conduction_band_bottom_eV": {"300 K": [-0.08, -0.01, 0.08, 0.33], "600 K": [-0.21, -0.09, 0.05, 0.31], "900 K": [-0.37, -0.19, 0.0, 0.28]}, "conductivity_mass_in_electron_masses": {"300 K": [0.86, 0.87, 0.92, 1.4], "600 K": [0.95, 0.96, 1.0, 1.5], "900 K": [1.1, 1.1, 1.2, 1.7]}, "seebeck_mass_in_electron_masses": {"300 K": [0.84, 0.84, 0.86, null], "600 K": [0.86, 0.87, 0.88, null], "900 K": [0.9, 0.9, 0.92, 1.0]}, "highest_power_factor_over_relaxation_time_1e10_W_per_m_K2_s": {"300 K": null, "600 K": null, "900 K": 16}, "doping_at_that_power_factor_per_cm3": {"300 K": null, "600 K": null, "900 K": 3e+20}, "seebeck_coefficient_at_that_power_factor_microvolt_per_K": {"300 K": null, "600 K": null, "900 K": -155}, "gap_of_these_bands_eV": 4.51}, "ground_state": {"method": "r²SCAN+rVV10", "program": "dft", "energy_above_hull_meV_per_atom": 6, "magnetic_order": "none"}, "notes_on_the_results": {"notes": ["The bands are r²SCAN's, corrected by a fit to HSE06's own levels at 38 k-points. Near the edges the fit misses a point that is left out of it by about 6 meV, on average.", "The bands have a gap of 4.51 eV, against a gap of 3.66 eV in r²SCAN with spin–orbit coupling.", "Within 0.3 eV of their bottom, the conduction bands have minima at a point near k = (0.24, 0, 0) (2 valleys, in one spin–orbit branch). Here k is in the reciprocal axes of the conventional cell. Valleys with a barrier of under 15 meV between them count as one. Where the coupling parts the spins, a valley that is named for a point may lie beside it. Where two bands cross, the interpolation can make the crossing look like a valley.", "The sums count the calculated bands' states within 1.2 eV of the band edges, with BoltzTraP2's limit on the Fermi function's argument (fd._FD_XMAX) set to 60. For the second set, our script finds the mean squared velocity at each energy in bins of 0.005 meV, on up to eight randomly shifted k-meshes.", "BoltzTraP2 interpolated the bands from 304 k-points that symmetry leaves distinct, and misses further points near the edges by about 1 meV. The crystal's lattice planes lie up to 11.1 Å apart, so each k-point near a band edge was put on a line of 12 across the zone, at right angles to those planes. As a check, the sums were repeated with lines of half as many, and with a Fourier series that is smoother from one line to the next, each time with other random shifts. That changes the given tables of Seebeck coefficients and conductivities by 5% or less, with a coefficient's size taken as at least 86 μV/K and at most 500. Any that it changes by over 5%, or doesn't give, is null, as is an axis's coefficient wherever its conductivity is. So is any mass or power factor that rests on one, or itself changes by over 10%, or whose best doping isn't settled.", "The remaining notes are on the crystal's structure and ground state.", "Learned potentials relaxed some other structures of this formula and put them higher, and DFT didn't calculate them, so one may still be lower."]}, "run_times": {"this_property": ["r²SCAN single point, 2 runs (20 atoms): 19 s (32 k-points) and 32 s (144 k-points) on 4 vCPUs (AMD EPYC).", "r²SCAN single point with band energies (20 atoms, 32 k-points, bands at 73 k-points): 17 s on 16 vCPUs (AMD EPYC).", "r²SCAN single point with band energies (20 atoms, 32 k-points, bands at 12 k-points): 24 s on 4 vCPUs (AMD EPYC).", "r²SCAN+SOC single point with band energies, 7 runs (20 atoms, 32 k-points): from 11 s (bands at 5 k-points) to 89 s (bands at 47 k-points) on 16 vCPUs, summing to 4.3 min.", "Gaussian-process model of a hybrid's correction to the bands, 3 runs: 1 to 2 s each on 4 vCPUs (AMD EPYC), summing to 5 s.", "HSE06+SOC single point with band energies, 4 runs (20 atoms, 18 k-points, light settings): from 2.2 min (bands at 6 k-points) to 3.9 min (bands at 9 k-points) on 32 vCPUs (Intel Xeon), summing to 12 min.", "r²SCAN+SOC single point with band energies, 3 runs (20 atoms, 32 k-points): from 1.9 min (bands at 66 k-points) to 2.2 min (bands at 65 k-points) on 16 vCPUs (Intel Xeon), summing to 6.3 min.", "BoltzTraP2, band interpolation and Boltzmann transport, 3 runs (20 atoms, 18 bands): from 28 s (304 irreducible k-points) to 35 s (187 irreducible k-points) on 4 vCPUs (AMD EPYC), summing to 92 s.", "BoltzTraP2, band interpolation and search for valleys (20 atoms, 18 bands, 114 irreducible k-points): 3 s on 4 vCPUs (AMD EPYC).", "Together these used 9.3 vCPU-hours."]}}